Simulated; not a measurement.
{"formula": "Ag4Cu3F10", "space_group": "Immm", "property": "electric field gradients and quadrupole couplings", "method": {"name": "r²SCAN+U (U = 3 eV on Cu)", "program": "dft", "known_error": "In our tests on 74 crystals, none a known magnet or with a U, 83 quadrupole couplings lay typically 10% from the measured ones, but small ones can be far off, and in four salts with nearly degenerate d orbitals Fe's Mössbauer splittings were mostly 1.6 to 3 times too large."}, "notes": ["The gradients are for atoms at rest. Vzz is the tensor's principal value of largest size. A coupling is the size of eQVzz/h, for the isotope's tabulated quadrupole moment Q (Stone, IAEA, INDC(NDS)-0833, 2021). A site's number counts its element's sites in the structure's order.", "The gradients are those of the magnetic state, whose order, uneven filling of the orbitals or slight distortion can give a site a gradient or an asymmetry that the structure's symmetry forbids. Where it makes a site's atoms differ, the largest is given. An NQR line leaves out the hyperfine field of that order, which would split it.", "The remaining notes are on the crystal's structure and ground state.", "In our tests on five chlorides and bromides, the gap in r²SCAN with a U was up to 1.5 eV too narrow. We have tested no fluoride, whose gap may be several eV too narrow.", "r²SCAN+U can choose the wrong magnetic order, or give one to a crystal that really has none.", "Where Cu is beyond divalent, the gap and the moments can be false: r²SCAN with a U gave both to LaCuO₃, whose films are paramagnetic metals (Wang et al., arXiv:2504.07369, 2025).", "With a U, an order of the d orbitals can distort a crystal far more than it really does."], "caution": "Some of these results are doubtful; see the notes after them.", "structure": {"cell": {"a": 3.899, "b": 4.3, "c": 26.35}, "sites": [["Ag", "4i", 0, 0, 0.3009], ["Ag", "4i", 0, 0, 0.4313], ["Cu", "2a", 0, 0, 0], ["Cu", "4i", 0, 0, 0.1438], ["F", "2b", 0, 0.5, 0.5], ["F", "2d", 0.5, 0, 0.5], ["F", "4i", 0, 0, 0.0715], ["F", "4i", 0, 0, 0.215], ["F", "4j", 0.5, 0, 0.1419], ["F", "4j", 0.5, 0, 0.3629]], "relaxed_in": "r²SCAN+U (U = 3 eV on Cu)", "starting_structure": "a calculated one from the Alexandria database"}, "values": {"sites": {"Ag1": {"Vzz_1e21_V_per_m2": -5.58, "asymmetry": 0.13}, "Ag2": {"Vzz_1e21_V_per_m2": 2.31, "asymmetry": 0.62}, "Cu1": {"Vzz_1e21_V_per_m2": -25.6, "asymmetry": 0.87, "Vzz_axis": "along b", "isotope": "63Cu", "quadrupole_coupling_size_MHz": 136, "highest_NQR_line_MHz": 76.2}, "Cu2": {"Vzz_1e21_V_per_m2": -24.5, "asymmetry": 0.87, "Vzz_axis": "along b", "isotope": "63Cu", "quadrupole_coupling_size_MHz": 130, "highest_NQR_line_MHz": 72.9}, "F1": {"Vzz_1e21_V_per_m2": 10.4, "asymmetry": 0.2}, "F2": {"Vzz_1e21_V_per_m2": 2.27, "asymmetry": 0.59}, "F3": {"Vzz_1e21_V_per_m2": 13.5, "asymmetry": 0.06}, "F4": {"Vzz_1e21_V_per_m2": 11.4, "asymmetry": 0.11}, "F5": {"Vzz_1e21_V_per_m2": 9.95, "asymmetry": 0.32}, "F6": {"Vzz_1e21_V_per_m2": -1.94, "asymmetry": 0.65}}}, "ground_state": {"method": "r²SCAN+U", "program": "dft", "energy_above_hull_meV_per_atom": 51, "magnetic_order": "antiferromagnetic", "kind_of_order_is_decided_in_this_method": false}, "notes_on_the_results": {"notes": ["By Löwdin's projections, Cu1's d orbitals hold 9.15 electrons, and dxy + dx²−y² − (dxz + dyz)/2 − dz² is −0.73, with z along the axis of Vzz; Cu2's d orbitals hold 9.16 electrons, and dxy + dx²−y² − (dxz + dyz)/2 − dz² is −0.71, with z along the axis of Vzz. These counts move charge from anions to cations, so they compare only between sites with like neighbours, and to about 0.03 electron. A positive imbalance makes Vzz more positive, but uneven p orbitals, which aren't counted, often outweigh it.", "Where the asymmetry is near 1, Vzz's sign and axis say little.", "The remaining notes are on the crystal's structure and ground state.", "The crystal's relaxation began in space group I4/mmm with 17 atoms in the primitive cell, and didn't keep that symmetry.", "The pattern of the opposed spins is in doubt, since the order that was lowest in rougher runs seems to lack a change of structure by which the ground state gained.", "Against the structure on which the magnetic orders were first compared, the lowest one's relaxation strains the crystal by up to 5.1% and shifts atoms by up to 0.06 Å.", "The magnetic order is in doubt, since the runs that ranked the orders may have filled the orbitals differently.", "The electrons with a U may settle in several states, and this is the lowest that a search found in this cell."]}, "run_times": {"this_property": ["r²SCAN+U single point with electric field gradients (34 atoms, 196 k-points, spin-polarised): 64 s on 16 vCPUs (AMD EPYC).", "r²SCAN+U single point (34 atoms, 196 k-points, spin-polarised): 2.1 min on 16 vCPUs (AMD EPYC).", "Together these used 51 vCPU-minutes."]}}